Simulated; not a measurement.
{"film": "Ir", "face": "Ir(111)", "precursor": "Ir(MeCp)(chd)", "co_reactants": ["H2"], "abbreviations": {"MeCpH": "1-methylcyclopentadiene, C6H8", "MeCp": "methylcyclopentadienyl, C6H7", "chd": "1,3-cyclohexadiene, C6H8", "C6H6": "benzene, C6H6"}, "about": "A calculated cycle of thermal atomic layer deposition (ALD), in growth on one face of the film itself, so it says nothing of nucleation on another material. Its values are calculated, and use a measurement only where they say so. The precursor and the process may never have been tried, and volatility wasn't calculated. * marks an adsorbed species, (g) a gas and (s) a solid. Formulas show which atoms are joined, and no multiple bonds.", "caveat": "In rev-vdW-DF2's tests of this slab with Cl, CO and an adatom, a finer k-mesh than the energies' moved an energy of adsorption by up to 0.02 eV (1.0%), a wider cell (where the site was the same) by 0.05 eV (2.3%), and more held layers by 0.06 eV (2.9%), where the percentages are of those energies' mean size.", "series": ["Thermal ALD on Ir(111) with H2, in which the metal's precursor changes", "Thermal ALD on Ir(111) from Ir(MeCp)(chd), in which the co-reactant changes", "Thermal ALD from Ir(MeCp)(chd) and H2, in which the film or its face changes"], "conditions": "Ir(MeCp)(chd) at 10 Pa for 2 s, then H2 at 100 Pa for 10 s, each followed by 5 s in vacuum.", "method": {"slab": "The slab was cut from the crystal at rev-vdW-DF2's lattice (a = 3.859 Å), and is 11.1 Å thick, with its lowest 67% of atoms held.", "dft": "Plane-wave PAW DFT in our DFT code. Each adsorbed fragment and each step was calculated alone on a slab about 11 to 14 Å wide. Learned potentials proposed poses and paths, and rev-vdW-DF2 gave the structures and the adsorbates' harmonic vibrations. r²SCAN+rVV10, optB88-vdW and RPBE are single points on those. optB88-vdW is close kin to rev-vdW-DF2, so their agreement shows little. RPBE has no dispersion, and can leave a molecule unbound on those structures, which acts as a false barrier to its landing, so its kinetics means little for bulky precursors.", "network": "The steps were listed by rule: the loss of each ligand, the scissions of small fragments, chosen transfers of H and of ligands, and the ways to volatile products. A step outside that list may be faster. A metal complex or silane that any of our cycles doses is taken only in the pose in which it lands, even where a step makes it on the face. Some have a form that is lower by 0.2 to about 2 eV, so such a step can be far too slow. A larger ligand breaks down only by the one or two routes that a rough search with the learned potential PET-MAD found easiest, and takes H in one order. That choice matters: for one Ru precursor, adding other cycles' carbon fragments cut the growth 7 to 600 times, and the precursor's own deposition thousands of times.", "rates": "Harmonic transition-state theory, on the adsorbates' own modes less a saddle's lowest, with those under 50 cm⁻¹ raised to that, and ideal gases with their full entropy. There's no tunnelling, and equivalent paths count once. Diffusion and a molecule's landing in its adsorbed state are assumed to have no barrier. An atom joins or leaves a solid, with no barrier, as a bare adatom. On a flat face a lone one usually lies well above the solid, so the last ligand may leave more easily at a real step or island. A metal atom can also do so with one of the face's O, as at a kink, and in a further run with one halogen. Either can give etching, which may or may not be real. Where DFT's layers of a compound film's own elements, or of Al or Zn, gather into islands, atoms also pass straight between those and the solids, which can speed etching as well as growth, though a step's values are a lone adatom's. Other atoms first have to leave theirs.", "simulation": "Our own mean-field rate equations, with 15 sites a nm² and nothing fitted to measurements, ran from the clean face for up to 100 cycles. Residues can go on building up for thousands, so even a growth that isn't marked as still changing may later fall, or stop. By-products never return, one with a metal, Si or B but no C or H leaves no faster than its vapour pressure in that functional allows (where it isn't also a reactant, and the calculated solids and 100 Pa of O2 can make it up; RPBE's is often many powers of ten above the others', and can give false etching), and the face keeps its structure. In a cycle, residues stay on top and block the face, and a solid that their chemical potentials favour is only noted. The precursor was also run by itself, on the steps that all its cycles on this face share, and once more with its metal's carbides, nitrides, oxides and phosphides free to grow and one atomic layer of the film within reach. Any carbon of its own can also become graphite, with no barrier, in a third such run, and in no other. In those three its own O, and its N except on a nitride, are crowded as its other fragments are. No other solid has a surface of its own, so the model can miss the growth of an oxide that ends a real window. The cycles ended sooner only where they repeated exactly, or were very slow to integrate. Any others are marked as still changing if their deposit varied by over 5% plus 0.005 atoms a nm² in the last 30, unless they swing. A swing's mean can depend on the time steps. Bare foreign adatoms that are under 1e-20 a site name no solid, unless the face also holds islands of them, or bare carbon chains.", "crowding": "A fragment's binding weakens as in DFT's layers of it, or of one with the same two or more atoms other than H, and steeply beyond the densest, which a small cell can make too sharp for a large ligand. Any other, and NH3, is raised by the layer's spreading pressure times its van der Waals footprint, and if it's volatile by at most its binding. Any attraction in DFT's layers is left out, unless single atoms gather into islands. A gas with a calculated vapour pressure counts as volatile above 1e-4 Pa, a sharp switch that can itself start or stop the growth. Only this cycle's own layers lend their curves, so another cycle on this face may crowd the same fragment differently. A molecule that may lie on top of the layer takes almost no room, so one that evaporates slowly can pile up past a layer. A metal complex's saddle is raised as its reactants are, and any other by the mean of its two sides. There are no hydrogen bonds between unlike species, so NH3 and H2O are hindered too much. In 5678 of our rev-vdW-DF2 calculations of a fragment or a saddle in a layer of another, made after this rule was chosen, the mean rise was 0.52 eV, and 0.80 eV by this rule, whose mean error was 0.50 eV (77% of the rises' mean size). 40% of those layers were of O, CO, Cl or F, and 75% on pure metals. A full layer can jam, since a step's products need their whole size in it, which can give a false lack of growth. Growth can be very sensitive to those sizes: making one residue 7% smaller cut one cycle's a hundredfold, and giving fragments that differ only in H their own sizes, in place of one, moved some onsets by over 200 K, in several functionals alike. The model also assumes that H crowds only H, that bare metal atoms crowd only each other, that a co-reactant's own O, N, halogen, Si, B, Al or Zn species crowd only each other (but for O beside a halide or oxide precursor), and that all the rest crowd each other. In DFT's layers those groups do crowd each other. The assumption stands in for a real layer's defects and for reactions on top of it, so the groups' amounts can add up to more than a real face holds. One further run has a single group. Where a layer was calculated in two cells, and its lone fragment binds more strongly in the wider one than in the narrower, that gain counts as part of the crowding here, also for the fragments that take its curve, and so isn't in the printed steps."}, "checks_against_measurements": ["This model missed our pass mark against published processes (70% of each outcome right, and temperatures within 50 K, better than guessing their median and 75% in order). So did an earlier version, whose cases guided its changes. It ran at its own doses, on flat faces, and is fitted to no case, but wasn't built blind to any. Growth counted, self-limited or not, at any temperature that the paper tried, unless one foreign solid stayed favoured. The figures are rev-vdW-DF2's. Its new cases are too few for a pass. Of 6 processes that grew the metal, it grew it in 3, but all of those are just old cases with one more dose. In 6 that grew an oxide or a nitride, it grew no metal, but nothing else either. For 7 precursors, its temperatures of decomposition were a mean 219 K from the published ones (42% of the absolute temperature; +162 K with its sign), or 120 K (23%; +40 K) if their carbon can become graphite, against 85 K for guessing their median. Many of the published ones are only upper bounds, and one is disputed. On the old cases, which are no test of the changes, it grew the metal in 19 of the 24 that did (RPBE in 4, and rev-vdW-DF2 in 2 if every adsorbate crowds every other), and wrongly in 3 of the 11 that didn't. It was off by 78 K (16%; +58 K) in 18 lowest reported temperatures of growth, against 47 K for guessing, and by 267 K (50%; +255 K) in 8 of decomposition, or 126 K (24%; +37 K) with graphite, against 86 K. Temperatures outside 50 to 650 °C count as those ends, and without graphite 9 of the 15 precursors didn't decompose below 650 °C. Most of the processes that grew the metal burn the ligands of Ru, Rh or Ir, and none confirms the model's growth from a chloride, or of a silicide or an aluminide.", "Against the tabulated enthalpies of 26 whole reactions of 12 precursors (halides, carbonyls and RuO₄), for each molecule of precursor, the mean absolute error was 1.57 eV (47% of the mean size) in rev-vdW-DF2, 1.59 (47%) in r²SCAN+rVV10, 1.94 (57%) in optB88-vdW and 1.76 (52%) in RPBE. Every one was too far uphill in every method, so the methods' spread doesn't show this error. VASP repeated three of them in all but RPBE, and was a further 0.05 to 0.36 eV uphill (2% to 13% of the error). In rev-vdW-DF2, 93 differences between them of over 0.3 eV (5.1 on average) were 15% off, and 95% had the right sign. So rev-vdW-DF2 missed our pass mark (0.5 eV and 15%). For 3 that burn two precursors' ligands, the mean absolute error was 5.53 eV (8.9% of the mean size) in rev-vdW-DF2, 4.46 (7.1%) in r²SCAN+rVV10, 5.67 (9.1%) in optB88-vdW and 4.88 (7.8%) in RPBE. So rev-vdW-DF2 missed our pass mark (the same).", "Against 15 barriers of small molecules on Ru, Rh, Ir and NiAl, derived from measurements (three are those of functionals that match molecular beams, one of them RPBE), the mean absolute error was 0.41 eV (46% of the mean size) in rev-vdW-DF2, 0.50 (55%) in r²SCAN+rVV10, 0.35 (39%) in optB88-vdW and 0.16 (18%) in RPBE. On average rev-vdW-DF2 put the 7 from the gas 0.56 eV (77%) too low, the 5 splittings on the surface 0.29 eV (31%) too low and the 3 recombinations 0.28 eV (22%) too high. In rev-vdW-DF2, 29 differences between them of over 0.2 eV (0.87 on average) were 58% off, and 86% had the right sign. So rev-vdW-DF2 missed our pass mark (0.2 eV and 25%, with differences under 50% off and 85% right in sign). RPBE met it. Trends between faces are barely tested. No measured case had a halogen, a precursor or a large ligand, or was on Mo or a silicide.", "Against 9 binding energies of H, O and small molecules on Ru, Rh and Ir, derived from measurements, the mean absolute error was 0.33 eV (29% of the mean size) in rev-vdW-DF2, 0.49 (43%) in r²SCAN+rVV10, 0.33 (29%) in optB88-vdW and 0.29 (25%) in RPBE. In rev-vdW-DF2, all of them were too strong. RPBE's error is mostly that of NH₃ and two alkanes, which it binds too weakly or not at all. In rev-vdW-DF2, 7 differences between them of over 0.2 eV (0.61 on average) were 25% off, and 100% had the right sign. So rev-vdW-DF2 missed our pass mark (0.2 eV and 25%, with differences under 50% off and 85% right in sign). Trends between faces are barely tested. No measured case had a halogen, a precursor or a large ligand, or was on Mo or a compound."], "this_network": {"fragments": 63, "steps": {"with a saddle": 76, "with an estimated top": 4}, "layers": 8}, "how_steps_are_given": "Each functional's list is the reaction energy and the barrier (electronic, in eV), and log10 of the rate constant per second at 200, 300 and 400 °C. All are for the bare face, and count from reactants that lie apart, so crowding changes them. A rate is the constant times each reactant's coverage, and a landing's is for one site at its dose's pressure. The bonds and the prefactor are rev-vdW-DF2's, and the prefactor goes with the electronic barrier at 300 °C. The lists of fastest steps rank only scissions, chosen transfers and desorption, and not additions or most other reverse steps, which may be faster.", "cycle": {"simulation": "rev-vdW-DF2's at 375 °C", "outcome": "self-limited growth, with solid C favoured", "its last cycle's balance for each Ir atom, to two figures, without traces but with side reactions, which an endless supply of gas can make huge": "Ir(MeCp)(chd)(g) + 8.6 H2(g) → Ir(s) + 0.85 C6H6(g) + 0.13 C2H4(g) + 6.7 CH4(g)", "route": "One closed route along that cycle's net flows, for one unit of Ir. Others run beside it, so its net reaction needn't be the balance.", "net": {"reaction": "Ir(MeCp)(chd)(g) + 15/2 H2(g) → Ir(s) + C6H6(g) + 6 CH4(g)", "electronic energy, and free energy at 200, 300 and 400 °C with each gas at 1 bar, in eV": {"rev-vdW-DF2": [-7.21, -5.76, -5.68, -5.56], "r²SCAN+rVV10": [-7.93, -6.48, -6.39, -6.28], "optB88-vdW": [-7.31, -5.86, -5.77, -5.66], "RPBE": [-8.02, -6.57, -6.49, -6.38]}, "agreement": "The functionals agree on the sign at 300 °C, where they differ by up to 0.81 eV, or 13% of its mean size.", "by_other_methods": {"about": "Enthalpy at 298 K, partly from measurement. The gases and the solid's free atoms are in each method, in Gaussians, with rev-vdW-DF2's vibrations. The atoms condense by their elements' measured enthalpies of sublimation (CRC Handbook, 2000), and a compound forms from its elements in rev-vdW-DF2. It has no spin–orbit coupling, whose lowering of a heavy atom would put deposition further downhill. No rate or simulation uses it. Against the tabulated enthalpies of 12 reductions of gaseous halides and oxides by H₂, the mean absolute error was 0.46 eV (20% of the mean size) in ωB97M-V, 0.55 (23%) in ωB97M(2) and 0.35 (15%) in CCSD(T). So ωB97M-V missed our pass mark (0.5 eV and 15%). On the 26 reactions by which the slabs' methods were checked, the mean absolute error was 0.72 eV (21% of the mean size) in ωB97M-V, 0.85 (25%) in ωB97M(2) and 0.32 (9.4%) in CCSD(T). On the 3 that burn ligands, the mean absolute error was 1.68 eV (2.7% of the mean size) in ωB97M-V, 1.68 (2.7%) in ωB97M(2) and 0.32 (2.1%) in CCSD(T) (on the 1 that gave a value). No scored case had Rh or Ir.", "enthalpy_at_25_°C_eV": {"CCSD(T)": -5.91, "ωB97M-V": -6.37, "ωB97M(2)": -5.52}}}, "doses": [{"dose": "Ir(MeCp)(chd)", "sum": "Ir(MeCp)(chd)(g) + C* → Ir(s) + C6H6(g) + CCHCHCHC* + 1/2 CCHCHC* + 5/2 H2(g)", "steps": [{"step": "Ir(MeCp)(chd)(g) → Ir(MeCp)(chd)*", "rev-vdW-DF2": [-1.18, 0.0, 3.6, 3.6, 3.6], "r²SCAN+rVV10": [-1.57, 0.0, 3.6, 3.6, 3.6], "optB88-vdW": [-1.26, 0.0, 3.6, 3.6, 3.6], "RPBE": [0.53, 0.53, -7.6, -6.5, -5.7]}, {"step": "Ir(MeCp)(chd)* → Ir(chd)* + (MeCp)*", "note": "Its top isn't a converged saddle, but is held where a learned potential's was.", "rev-vdW-DF2": [-2.94, 0.32, 9.7, 10.1, 10.4], "r²SCAN+rVV10": [-3.18, 0.25, 10.5, 10.8, 11.0], "optB88-vdW": [-2.81, 0.43, 8.5, 9.1, 9.6], "RPBE": [-2.25, 1.01, 2.3, 4.0, 5.2], "log10_prefactor": 12.9}, {"step": "Ir(chd)* → Ir(cyclo[CH2CHCHCHCHCH])* + H*", "rev-vdW-DF2": [-0.08, 0.57, 8.1, 8.8, 9.4], "r²SCAN+rVV10": [-0.14, 0.59, 7.8, 8.7, 9.2], "optB88-vdW": [-0.04, 0.58, 8.0, 8.8, 9.3], "RPBE": [0.04, 0.87, 4.9, 6.2, 7.2], "bonds_at_the_saddle": "C–H 1.53 Å", "log10_prefactor": 13.9}, {"step": "Ir(cyclo[CH2CHCHCHCHCH])* → Ir* + cyclo[CH2CHCHCHCHCH]*", "rev-vdW-DF2": [0.1, 0.68, 4.5, 5.6, 6.4], "r²SCAN+rVV10": [0.0, 0.62, 5.2, 6.2, 6.9], "optB88-vdW": [0.19, 0.78, 3.5, 4.8, 5.7], "RPBE": [0.91, 1.55, -4.7, -2.0, -0.1], "bonds_at_the_saddle": "Ir–C 2.31 Å", "log10_prefactor": 11.6}, {"step": "cyclo[CH2CHCHCHCHCH]* → C6H6* + H*", "rev-vdW-DF2": [-0.47, 0.44, 9.3, 9.9, 10.4], "r²SCAN+rVV10": [-0.54, 0.41, 9.6, 10.2, 10.6], "optB88-vdW": [-0.41, 0.54, 8.2, 9.0, 9.6], "RPBE": [-0.35, 0.55, 8.1, 9.0, 9.6], "bonds_at_the_saddle": "C–H 1.50 Å", "log10_prefactor": 13.8}, {"step": "(MeCp)* → cyclo[C(CH2)CHCHCHCH]* + H*", "rev-vdW-DF2": [-0.49, 0.51, 9.1, 9.9, 10.4], "r²SCAN+rVV10": [-0.62, 0.43, 9.9, 10.5, 11.0], "optB88-vdW": [-0.43, 0.61, 8.0, 9.0, 9.6], "RPBE": [-0.32, 0.66, 7.5, 8.5, 9.3], "bonds_at_the_saddle": "C–H 1.38 Å", "log10_prefactor": 14.3}, {"step": "cyclo[C(CH2)CHCHCHCH]* → cyclo[C(CH)CHCHCHCH]* + H*", "rev-vdW-DF2": [0.59, 1.1, 2.6, 4.4, 5.7], "r²SCAN+rVV10": [0.54, 1.11, 2.6, 4.4, 5.7], "optB88-vdW": [0.68, 1.21, 1.4, 3.4, 4.9], "RPBE": [0.67, 1.19, 1.7, 3.7, 5.1], "bonds_at_the_saddle": "C–H 1.51 Å", "log10_prefactor": 14.1}, {"step": "C6H6* → C6H6(g)", "rev-vdW-DF2": [2.29, 2.29, -6.0, -1.8, 1.1], "r²SCAN+rVV10": [2.73, 2.73, -10.8, -5.8, -2.3], "optB88-vdW": [2.04, 2.04, -3.4, 0.3, 2.9], "RPBE": [0.5, 0.5, 13.0, 13.1, 13.1], "log10_prefactor": 18.3}, {"step": "cyclo[C(CH)CHCHCHCH]* → cyclo[C(C)CHCHCHCH]* + H*", "rev-vdW-DF2": [0.02, 0.63, 7.7, 8.7, 9.4], "r²SCAN+rVV10": [-0.04, 0.61, 8.0, 8.9, 9.6], "optB88-vdW": [0.08, 0.71, 6.9, 8.0, 8.8], "RPBE": [0.07, 0.69, 7.1, 8.2, 9.0], "bonds_at_the_saddle": "C–H 1.49 Å", "log10_prefactor": 14.3}, {"step": "cyclo[C(C)CHCHCHCH]* → cyclo[C(C)CCHCHCH]* + H*", "rev-vdW-DF2": [0.34, 0.98, 4.6, 6.3, 7.4], "r²SCAN+rVV10": [0.34, 1.02, 4.2, 5.9, 7.1], "optB88-vdW": [0.28, 0.96, 4.9, 6.5, 7.6], "RPBE": [0.17, 0.84, 6.1, 7.5, 8.5], "bonds_at_the_saddle": "C–H 1.47 Å", "log10_prefactor": 14.9}, {"step": "cyclo[C(C)CCHCHCH]* → CCHCHCHCC*", "rev-vdW-DF2": [-0.29, 0.95, 4.1, 5.8, 7.0], "r²SCAN+rVV10": [-0.3, 1.03, 3.2, 5.1, 6.4], "optB88-vdW": [-0.37, 0.93, 4.3, 6.0, 7.2], "RPBE": [-0.51, 0.8, 5.7, 7.1, 8.2], "bonds_at_the_saddle": "C–C 1.96 Å", "log10_prefactor": 14.2}, {"step": "CCHCHCHCC* → CCHCHCHC* + C*", "rev-vdW-DF2": [-0.56, 0.9, 4.0, 5.6, 6.7], "r²SCAN+rVV10": [-0.75, 0.92, 3.8, 5.4, 6.6], "optB88-vdW": [-0.4, 1.0, 3.0, 4.8, 6.0], "RPBE": [-0.23, 1.04, 2.5, 4.4, 5.7], "bonds_at_the_saddle": "C–C 1.92 Å", "log10_prefactor": 13.5}, {"step": "C* + H* → CH*", "rev-vdW-DF2": [-0.47, 0.63, 6.5, 7.6, 8.4], "r²SCAN+rVV10": [-0.37, 0.68, 6.0, 7.2, 8.1], "optB88-vdW": [-0.5, 0.66, 6.2, 7.3, 8.2], "RPBE": [-0.54, 0.62, 6.6, 7.7, 8.5], "bonds_at_the_saddle": "C–H 1.53 Å", "log10_prefactor": 13.2}, {"step": "CH* + C* → CHC*", "times": "1/2", "rev-vdW-DF2": [0.72, 1.44, -2.3, 0.4, 2.3], "r²SCAN+rVV10": [0.79, 1.53, -3.2, -0.4, 1.6], "optB88-vdW": [0.68, 1.41, -2.0, 0.6, 2.5], "RPBE": [0.65, 1.41, -2.0, 0.7, 2.5], "bonds_at_the_saddle": "C–C 2.29 Å", "log10_prefactor": 13.0}, {"step": "CHC* + CH* → CHCHC*", "times": "1/2", "rev-vdW-DF2": [0.0, 1.27, -0.5, 1.8, 3.4], "r²SCAN+rVV10": [0.08, 1.4, -1.9, 0.7, 2.5], "optB88-vdW": [-0.05, 1.25, -0.3, 2.0, 3.6], "RPBE": [-0.01, 1.27, -0.6, 1.8, 3.4], "bonds_at_the_saddle": "C–C 2.00 Å", "log10_prefactor": 13.0}, {"step": "CHCHC* + C* → CCHCHC*", "times": "1/2", "rev-vdW-DF2": [-0.53, 1.12, 1.2, 3.2, 4.7], "r²SCAN+rVV10": [-0.42, 1.27, -0.4, 1.9, 3.6], "optB88-vdW": [-0.54, 1.12, 1.2, 3.3, 4.7], "RPBE": [-0.57, 1.12, 1.2, 3.3, 4.7], "bonds_at_the_saddle": "C–C 2.13 Å", "log10_prefactor": 13.1}, {"step": "2 H* → H2*", "times": "5/2", "rev-vdW-DF2": [0.96, 1.01, 4.0, 6.0, 7.3], "r²SCAN+rVV10": [1.18, 1.19, 2.2, 4.4, 6.0], "optB88-vdW": [0.88, 0.95, 4.7, 6.5, 7.8], "RPBE": [0.77, 0.93, 4.9, 6.7, 7.9], "bonds_at_the_saddle": "H–H 0.76 Å", "log10_prefactor": 14.9}, {"step": "H2* → H2(g)", "times": "5/2", "rev-vdW-DF2": [0.05, 0.05, 11.1, 11.0, 11.0], "r²SCAN+rVV10": [0.06, 0.06, 11.0, 10.9, 10.9], "optB88-vdW": [0.06, 0.06, 11.0, 10.9, 10.9], "RPBE": [-0.02, 0.0, 11.8, 11.6, 11.5], "log10_prefactor": 11.4}, {"step": "Ir* → Ir(s)", "reaction_energy_eV": {"rev-vdW-DF2": -1.83, "r²SCAN+rVV10": -1.93, "optB88-vdW": -1.73, "RPBE": -1.72}}]}, {"dose": "H2", "sum": "CCHCHCHC* + 1/2 CCHCHC* + 10 H2(g) → 6 CH4(g) + C*", "steps": [{"step": "CCHCHCHC* → CHCHCHC* + C*", "rev-vdW-DF2": [0.59, 1.66, -4.9, -1.9, 0.2], "r²SCAN+rVV10": [0.45, 1.64, -4.8, -1.8, 0.3], "optB88-vdW": [0.71, 1.67, -5.1, -2.1, 0.1], "RPBE": [0.73, 1.72, -5.6, -2.5, -0.3], "bonds_at_the_saddle": "C–C 2.58 Å", "log10_prefactor": 12.6}, {"step": "H2(g) → H2*", "times": "10", "rev-vdW-DF2": [-0.05, 0.0, 5.8, 5.7, 5.7], "r²SCAN+rVV10": [-0.06, 0.0, 5.8, 5.7, 5.7], "optB88-vdW": [-0.06, 0.0, 5.8, 5.7, 5.7], "RPBE": [0.02, 0.02, 5.8, 5.7, 5.7]}, {"step": "H2* → 2 H*", "times": "10", "rev-vdW-DF2": [-0.96, 0.06, 10.7, 10.8, 10.9], "r²SCAN+rVV10": [-1.18, 0.0, 11.3, 11.3, 11.3], "optB88-vdW": [-0.88, 0.07, 10.6, 10.7, 10.8], "RPBE": [-0.77, 0.16, 9.6, 9.9, 10.1], "bonds_at_the_saddle": "H–H 0.76 Å", "log10_prefactor": 11.3}, {"step": "CCHCHC* + H* → CHCHCHC*", "times": "1/2", "rev-vdW-DF2": [0.28, 0.6, 6.7, 7.8, 8.5], "r²SCAN+rVV10": [0.36, 0.63, 6.4, 7.5, 8.3], "optB88-vdW": [0.21, 0.64, 6.3, 7.4, 8.2], "RPBE": [0.22, 0.61, 6.5, 7.7, 8.4], "bonds_at_the_saddle": "C–H 1.46 Å", "log10_prefactor": 13.0}, {"step": "CHCHCHC* → CHCHC* + CH*", "times": "3/2", "rev-vdW-DF2": [-0.22, 0.89, 4.4, 6.0, 7.1], "r²SCAN+rVV10": [-0.3, 0.92, 4.0, 5.7, 6.8], "optB88-vdW": [-0.18, 0.94, 3.8, 5.5, 6.7], "RPBE": [-0.19, 0.93, 3.9, 5.6, 6.7], "bonds_at_the_saddle": "C–C 1.95 Å", "log10_prefactor": 13.7}, {"step": "CHCHC* → CHC* + CH*", "times": "3/2", "rev-vdW-DF2": [0.0, 1.27, 0.6, 2.9, 4.5], "r²SCAN+rVV10": [-0.08, 1.32, 0.2, 2.5, 4.1], "optB88-vdW": [0.05, 1.3, 0.4, 2.7, 4.3], "RPBE": [0.01, 1.29, 0.5, 2.8, 4.4], "bonds_at_the_saddle": "C–C 2.00 Å", "log10_prefactor": 14.1}, {"step": "CHC* + H* → C2H2*", "times": "3/2", "rev-vdW-DF2": [-0.56, 0.78, 5.0, 6.4, 7.4], "r²SCAN+rVV10": [-0.46, 0.82, 4.5, 6.0, 7.1], "optB88-vdW": [-0.61, 0.83, 4.4, 5.9, 7.0], "RPBE": [-0.61, 0.81, 4.7, 6.1, 7.1], "bonds_at_the_saddle": "C–H 1.48 Å", "log10_prefactor": 13.2}, {"step": "C2H2* → 2 CH*", "times": "3/2", "rev-vdW-DF2": [-0.63, 0.63, 6.7, 7.7, 8.5], "r²SCAN+rVV10": [-0.71, 0.61, 6.9, 7.9, 8.7], "optB88-vdW": [-0.56, 0.67, 6.2, 7.4, 8.2], "RPBE": [-0.58, 0.66, 6.4, 7.5, 8.3], "bonds_at_the_saddle": "C–C 2.33 Å", "log10_prefactor": 13.3}, {"step": "CH* + H* → CH2*", "times": "6", "rev-vdW-DF2": [0.74, 0.82, 3.5, 5.1, 6.3], "r²SCAN+rVV10": [0.85, 0.91, 2.5, 4.3, 5.6], "optB88-vdW": [0.67, 0.78, 3.9, 5.5, 6.5], "RPBE": [0.67, 0.77, 4.0, 5.5, 6.6], "bonds_at_the_saddle": "C–H 1.13 Å", "log10_prefactor": 12.3}, {"step": "CH2* + H* → CH3*", "times": "6", "rev-vdW-DF2": [0.09, 0.4, 8.4, 9.2, 9.7], "r²SCAN+rVV10": [0.17, 0.41, 8.4, 9.1, 9.7], "optB88-vdW": [0.0, 0.43, 8.1, 8.9, 9.5], "RPBE": [-0.06, 0.39, 8.6, 9.3, 9.8], "bonds_at_the_saddle": "C–H 1.51 Å", "log10_prefactor": 12.7}, {"step": "CH3* + H* → CH4*", "times": "6", "rev-vdW-DF2": [0.13, 0.71, 5.5, 6.8, 7.7], "r²SCAN+rVV10": [0.25, 0.75, 5.1, 6.5, 7.4], "optB88-vdW": [0.08, 0.77, 4.9, 6.3, 7.3], "RPBE": [-0.22, 0.69, 5.7, 7.0, 7.9], "bonds_at_the_saddle": "C–H 1.51 Å", "log10_prefactor": 13.0}, {"step": "CH4* → CH4(g)", "times": "6", "rev-vdW-DF2": [0.14, 0.14, 11.4, 11.5, 11.5], "r²SCAN+rVV10": [0.19, 0.19, 10.9, 11.0, 11.1], "optB88-vdW": [0.18, 0.18, 11.0, 11.1, 11.2], "RPBE": [-0.09, 0.0, 13.0, 13.1, 13.1], "log10_prefactor": 12.7}]}]}, "competing_reactions": {"fastest_steps_of_each_reactant_and_ligand": {"Ir(MeCp)(chd)*": [{"step": "Ir(MeCp)(chd)* → Ir(chd)* + (MeCp)*", "values": "as above"}, {"step": "Ir(MeCp)(chd)* → Ir(cyclo[CH2CHCHCHCHCH])(MeCp)* + H*", "rev-vdW-DF2": [-2.83, 0.49, 8.9, 9.8, 10.4], "r²SCAN+rVV10": [-3.16, 0.63, 7.4, 8.5, 9.3], "optB88-vdW": [-2.6, 0.49, 9.0, 9.8, 10.4], "RPBE": [-1.2, 0.03, 13.0, 13.1, 13.1], "bonds_at_the_saddle": "C–H 1.60 Å", "log10_prefactor": 14.1}, {"step": "Ir(MeCp)(chd)* → Ir(cyclo[C(CH2)CHCHCHCH])(chd)* + H*", "rev-vdW-DF2": [-2.82, 0.6, 7.7, 8.8, 9.5], "r²SCAN+rVV10": [-3.1, 0.62, 7.5, 8.6, 9.3], "optB88-vdW": [-2.63, 0.71, 6.6, 7.8, 8.7], "RPBE": [-1.71, 0.58, 8.0, 9.0, 9.7], "bonds_at_the_saddle": "C–H 1.44 Å", "log10_prefactor": 14.1}, {"step": "Ir(MeCp)(chd)* → Ir(MeCp)(chd)(g)", "rev-vdW-DF2": [1.18, 1.18, 5.9, 8.1, 9.6], "r²SCAN+rVV10": [1.57, 1.57, 1.8, 4.6, 6.6], "optB88-vdW": [1.26, 1.26, 5.0, 7.3, 8.9], "RPBE": [-0.53, 0.0, 13.0, 13.1, 13.1], "log10_prefactor": 18.5}], "H2*": [{"step": "H2* → H2(g)", "values": "as above"}, {"step": "H2* → 2 H*", "values": "as above"}], "(MeCp)*": [{"step": "(MeCp)* → cyclo[C(CH2)CHCHCHCH]* + H*", "values": "as above"}], "chd*": [{"step": "chd* → cyclo[CH2CHCHCHCHCH]* + H*", "rev-vdW-DF2": [-0.48, 0.44, 9.2, 9.8, 10.3], "r²SCAN+rVV10": [-0.6, 0.4, 9.6, 10.2, 10.6], "optB88-vdW": [-0.42, 0.53, 8.2, 9.0, 9.6], "RPBE": [-0.35, 0.56, 7.9, 8.8, 9.4], "bonds_at_the_saddle": "C–H 1.48 Å", "log10_prefactor": 13.7}, {"step": "chd* → chd(g)", "rev-vdW-DF2": [2.53, 2.53, -7.9, -3.2, 0.0], "r²SCAN+rVV10": [2.96, 2.96, -12.5, -7.0, -3.3], "optB88-vdW": [2.38, 2.38, -6.3, -1.9, 1.1], "RPBE": [0.81, 0.81, 10.5, 11.9, 12.9], "log10_prefactor": 19.0}]}, "the_precursor_alone": {"about": "One dose and purge of the precursor on the clean face at 400 °C, in rev-vdW-DF2's simulation.", "gases_given_off_less_taken_up_per_nm2": {"H2(g)": 6.2, "Ir(MeCp)(chd)(g)": -1.7, "C6H6(g)": 0.55}, "left_on_each_nm2": {"CCHCHCHC*": 2.6, "CCHCHC*": 0.82, "C*": 0.56}, "one_of_its_routes": "Ir(MeCp)(chd)(g) → Ir(s) + C6H6(g) + CCHCHCHC* + 3 H2(g) + C*", "steps": [{"step": "Ir(MeCp)(chd)(g) → Ir(MeCp)(chd)*", "values": "as above"}, {"step": "Ir(MeCp)(chd)* → Ir(chd)* + (MeCp)*", "values": "as above"}, {"step": "Ir(chd)* → Ir(cyclo[CH2CHCHCHCHCH])* + H*", "values": "as above"}, {"step": "Ir(cyclo[CH2CHCHCHCHCH])* → Ir* + cyclo[CH2CHCHCHCHCH]*", "values": "as above"}, {"step": "cyclo[CH2CHCHCHCHCH]* → C6H6* + H*", "values": "as above"}, {"step": "(MeCp)* → cyclo[C(CH2)CHCHCHCH]* + H*", "values": "as above"}, {"step": "cyclo[C(CH2)CHCHCHCH]* → cyclo[C(CH)CHCHCHCH]* + H*", "values": "as above"}, {"step": "C6H6* → C6H6(g)", "values": "as above"}, {"step": "cyclo[C(CH)CHCHCHCH]* → cyclo[C(C)CHCHCHCH]* + H*", "values": "as above"}, {"step": "cyclo[C(C)CHCHCHCH]* → cyclo[C(C)CCHCHCH]* + H*", "values": "as above"}, {"step": "cyclo[C(C)CCHCHCH]* → CCHCHCHCC*", "values": "as above"}, {"step": "CCHCHCHCC* → CCHCHCHC* + C*", "values": "as above"}, {"step": "2 H* → H2*", "times": "3", "values": "as above"}, {"step": "H2* → H2(g)", "times": "3", "values": "as above"}, {"step": "Ir* → Ir(s)", "values": "as above"}]}, "by_thermodynamics": {"about": "Each reactant's most favourable overall reaction by itself or with the film, whatever its rate, among the calculated solids and this network's gases, by rev-vdW-DF2's free energy at 300 °C.", "Ir(MeCp)(chd)": {"reaction": "Ir(MeCp)(chd)(g) → Ir(s) + 33/4 C(s) + 15/4 CH4(g)", "electronic energy, and free energy at 200, 300 and 400 °C with each gas at 1 bar, in eV": {"rev-vdW-DF2": [-5.45, -7.22, -7.55, -7.87], "r²SCAN+rVV10": [-5.63, -7.41, -7.73, -8.05], "optB88-vdW": [-5.64, -7.41, -7.74, -8.06], "RPBE": [-4.45, -6.23, -6.56, -6.87]}, "agreement": "The functionals agree on the sign at 300 °C, where they differ by up to 1.18 eV, or 16% of its mean size."}, "H2": "none"}, "decomposition_in_the_gas": {"method": "Single points in Gaussian bases in our DFT code, on PBE0-D3(BJ) structures, for the single steps that a search with the learned potential OrbMol-v2 found likeliest. Saddles have transition-state theory's rates, and bonds that break without one a ceiling, from rejoining at every collision. The rates are for 10 Pa of the vapour in 100 Pa of N2, and are forward ones alone, so less is lost where the products rejoin. Surfaces, chains and routes of several steps aren't counted, and can be far faster. Against 5 measured rates of silanes' and aluminium alkyls' eliminations at high pressure, the rates were off by a mean factor of 18.1 in ωB97M-V, 19.8 in PBE0-D3(BJ) and 86.0 in r²SCAN-D4. As free-energy barriers, in ωB97M-V, 8 differences between them of over 0.2 eV (0.68 on average) were 29% off, and 100% had the right sign. So ωB97M-V missed our pass mark (tenfold, with differences under 50% off and 85% right in sign). No transition metal's rate was checked, nor the slowing at low pressure. These rates aren't in the simulation.", "Ir(MeCp)(chd)": {"fastest_at_400_°C": "Ir(MeCp)(chd) → IrH(chd) + cyclo[C(CH2)CHCHCHCH]", "doubts": ["A cyclic diene can pass its hydrogens to the metal and on to another ligand, or lose them as H2, in several steps, which the total lacks."], "log10 of a ceiling on the calculated channels' forward rate per second at 200, 300 and 400 °C": {"ωB97M-V": [-22.2, -14.9, -9.7], "PBE0-D3(BJ)": [-22.1, -14.8, -9.7], "r²SCAN-D4": [-19.7, -12.8, -7.9], "ωB97M(2)": [-24.3, -16.7, -11.3], "CCSD(T)": [-21.0, -13.8, -8.8]}}, "H2": {"fastest_at_400_°C": "H2 → 2 H", "log10 of a ceiling on the calculated channels' forward rate per second at 200, 300 and 400 °C": {"ωB97M-V": [-39.8, -31.6, -25.8], "PBE0-D3(BJ)": [-38.0, -30.1, -24.5], "r²SCAN-D4": [-39.4, -31.3, -25.6], "ωB97M(2)": [-39.8, -31.6, -25.8], "CCSD(T)": [-40.2, -31.9, -26.1]}}}}, "simulated_growth": {"about": "Simulated every 25 °C. Growth is the metal's atoms a nm² in the last cycle, and counts from 0.15. It's unlimited, as in chemical vapour deposition, if it's over 30 or if a dose of the precursor by itself still deposits over a quarter as much after 200 to 1,900 s of it, on the shared steps, which lack any traps or routes that this cycle's add. That deposit may then still be changing, by tenfold or more. What one reactant deposits otherwise is named at about that share, and etching is a net loss of the metal. Such rates assume an endless supply of gas. Self-limited growth needn't be saturated, since the cycle may clear the residues that stop a reactant by itself. A window is where growth is self-limited, the metal's share of the deposit is within 9 at.% of the film's, the precursor doesn't go on depositing with its residues, and no foreign solid is named. One is named only if it's favoured at the end of every dose (in unlimited growth, of the precursor's), among the elements and the incomplete set of compounds, nearly all binary, that were calculated. The face also has to hold over one atom a nm² of each of its foreign elements, even if only in whole ligands, so a solid may be favoured within a window too. Of several, the one that gains most for each of its atoms is named, though another may be more stable. Wherever growth passed those tests as self-limited, up to five cycles were also run with the precursor's dose 100 times as long, and likewise with that of any co-reactant with Al or Zn. The precursor's part of a deposit is its metal, and that co-reactant's is all the rest. Unless that part was then under 4.5 atoms a nm², or under 7.5 times the usual growth, whole runs followed with the dose 10 and 100 times as long, and one that swings gives its mean. A rise from one length to the next is steep if each usual dose's length adds over 0.15 atoms a nm², and over a quarter of the usual growth. Growth doesn't count as self-limited where that part passes 45 atoms a nm² (80 for the precursor on a metal, with a co-reactant of Si or B, or with one of Al or Zn where the precursor alone deposits under 0.15) with or after a steep rise, even if it then levels off. Where the hundredfold dose gave under 45, but over 13.5 and over 22.5 times the usual growth, a dose 1,000 times as long was run too, which counts only if its own rise is steep. All those runs start from the clean face, which a longer dose can poison sooner, so a rise can be missed. The amounts are given up to 400 °C, and not for the further runs. All four functionals put every checked deposition from a halide, a carbonyl or RuO4 too far uphill, by about half of its enthalpy's mean size, so a lack of growth, or etching, may be false even where they agree.", "doubt": "The precursor's carbon has no sink in the model's main runs, so any that stays shuts the face, and limits the growth by assumption. A lack of deposition by the precursor alone, or a window's upper end, is therefore no sign that it's stable. In the other limit, if its carbon can also become graphite with no barrier, which may be too easy, the precursor alone first goes on depositing at 425 °C in rev-vdW-DF2. Only bare C atoms and chains become graphite, so any other fragments can jam the face, and delay that by over 100 K.", "rev-vdW-DF2": {"outcomes": {"50 to 150 °C": "no growth of Ir, with solid C favoured", "175 °C": "no growth of Ir", "200 to 250 °C": "no growth of Ir, with solid C favoured", "275 to 300 °C": "no growth of Ir", "325 °C": "no growth of Ir, with solid C favoured", "350 to 650 °C": "self-limited growth, with solid C favoured"}, "°C": [100, 150, 200, 250, 300, 350, 400], "Ir in a cycle": [0, 0, 0, 0, 0, 0.21, 0.89], "Ir from the precursor alone, with no sink for its carbon": [0, 0, 0, 0, 0, 0, 0], "Ir from the precursor alone, if its residues can form solids, and its carbon graphite, with no barrier": [0, 0, 0, 0, 0, 0, 0], "C left in broken ligands by its first dose": [15, 14, 15, 15, 17, 18, 17], "at_325_°C_where_the_cycles_give_no_growth": {"left_on_each_nm2": {"CCHCHCHC*": 3.7, "C*": 0.21}, "most_limiting_step": "CCHCHCHC* → CHCHCHC* + C*, in the dose and purge of H2. Its barrier on the bare face is 1.66 eV. Made ten times faster both ways, it raises the growth a few cycles later from 0.062 to 0.24, the most of 26 tried that pile up no residue. Over the last 20 of 200 more cycles the mean growth is 0.25 with that haste, and 0.062 without."}}, "r²SCAN+rVV10": {"outcomes": {"50 °C": "no growth of Ir", "75 to 175 °C": "no growth of Ir, with solid C favoured", "200 to 325 °C": "no growth of Ir", "350 to 650 °C": "self-limited growth"}, "°C": [100, 150, 200, 250, 300, 350, 400], "Ir in a cycle": [0, 0, 0, 0, 0, 0.48, 1.4], "Ir from the precursor alone, with no sink for its carbon": [0, 0, 0, 0, 0, 0, 0], "Ir from the precursor alone, if its residues can form solids, and its carbon graphite, with no barrier": [0, 0, 0, 0, 0, 0, 0], "earlier_cycles_that_did_grow_where_the_last_doesn't,_if_ten_or_more": {"325 °C": 11}, "C left in broken ligands by its first dose": [15, 16, 16, 16, 18, 19, 19], "at_325_°C_where_the_cycles_give_no_growth": {"left_on_each_nm2": {"CCHCHCHC*": 3.5, "C*": 0.26, "CCHCHC*": 0.061}, "most_limiting_step": "CCHCHCHC* → CHCHCHC* + C*, in the dose and purge of H2. Its barrier on the bare face is 1.64 eV. Made ten times faster both ways, it raises the growth a few cycles later from 0.15 to 0.74, the most of 27 tried that pile up no residue. Over the last 20 of 200 more cycles the mean growth is 0.74 with that haste, and 0.15 without."}}, "optB88-vdW": {"outcomes": {"50 to 275 °C": "no growth of Ir, with solid C favoured", "300 °C": "no growth of Ir", "325 °C": "no growth of Ir, with solid C favoured", "350 to 625 °C": "self-limited growth, with solid C favoured", "650 °C": "self-limited growth"}, "°C": [100, 150, 200, 250, 300, 350, 400], "Ir in a cycle": [0, 0, 0, 0, 0, 0.15, 0.95], "Ir from the precursor alone, with no sink for its carbon": [0.018, 0, 0, 0, 0, 0, 0], "Ir from the precursor alone, if its residues can form solids, and its carbon graphite, with no barrier": [0.025, 0, 0, 0, 0, 0, 1.5], "C left in broken ligands by its first dose": [13, 16, 16, 17, 18, 19, 18], "at_325_°C_where_the_cycles_give_no_growth": {"left_on_each_nm2": {"CCHCHCHC*": 3.8, "C*": 0.1}, "most_limiting_step": "CH3* + H* → CH4*, in the dose and purge of H2. Its barrier on the bare face is 0.77 eV. Made ten times faster both ways, it raises the growth a few cycles later from 0.041 to 0.18, the most of 26 tried that pile up no residue. Over the last 20 of 200 more cycles the mean growth is 0.18 with that haste, and 0.041 without."}}, "RPBE": {"outcomes": {"50 to 650 °C": "no growth of Ir"}, "°C": [100, 150, 200, 250, 300, 350, 400], "Ir in a cycle": [0, 0, 0, 0, 0, 0, 0], "Ir from the precursor alone, with no sink for its carbon": [0, 0, 0, 0, 0, 0, 0], "Ir from the precursor alone, if its residues can form solids, and its carbon graphite, with no barrier": [0, 0, 0, 0, 0, 0, 0], "C left in broken ligands by its first dose": [0, 0, 0, 0, 0, 0, 0], "at_400_°C_where_the_cycles_give_no_growth": {"left_on_each_nm2": {}, "most_limiting_step": "Ir(MeCp)(chd)* → Ir(cyclo[CH2CHCHCHCHCH])(MeCp)* + H*, in the dose and purge of Ir(MeCp)(chd). Its barrier on the bare face is 0.03 eV. Made ten times faster both ways, it raises the growth a few cycles later from 3e-05 to 5.4e-05, the most of 22 tried that pile up no residue. Over the last 20 of 200 more cycles the mean growth is 5.4e-05 with that haste, and 3e-05 without."}}, "rev-vdW-DF2, if every adsorbate crowds every other": {"50 to 350 °C": "no growth of Ir, with solid C favoured", "375 to 650 °C": "self-limited growth, with solid C favoured"}}, "one_simulated_cycle": {"about": "Cycle 13 of rev-vdW-DF2's simulation at 375 °C, on each nm². Only the largest amounts are given.", "doses": [{"dose": "Ir(MeCp)(chd)", "gases_given_off_less_taken_up": {"H2(g)": 1.3, "Ir(MeCp)(chd)(g)": -0.5, "C6H6(g)": 0.42}, "left_after_its_purge": {"CCHCHCHC*": 2.9, "CCHCHC*": 0.65, "C*": 0.45}}, {"dose": "H2", "gases_given_off_less_taken_up": {"H2(g)": -5.6, "CH4(g)": 3.3, "C2H4(g)": 0.063}, "left_after_its_purge": {"CCHCHCHC*": 2.4, "C*": 1.4, "CCHCHC*": 0.2}}]}, "simulated_window_up_to_400_°C": {"rev-vdW-DF2": "none", "r²SCAN+rVV10": "350 to 400 °C", "optB88-vdW": "none", "RPBE": "none", "agreement": "The functionals disagree on whether there is one.", "rev-vdW-DF2, if every adsorbate crowds every other": "none", "what the precursor's own deposition leaves of each window if its carbon can also become graphite with no barrier": {"r²SCAN+rVV10": "350 to 400 °C"}, "self-limited growth, without the window's other conditions": {"rev-vdW-DF2": "350 to 400 °C", "r²SCAN+rVV10": "350 to 400 °C", "optB88-vdW": "350 to 400 °C", "RPBE": "none"}}}